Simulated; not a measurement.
{"formula": "Y2ZnS4", "space_group": "Fd-3m", "property": "band gap under pressure", "method": {"name": "r²SCAN, from cells of slightly less and more volume with the shape and atoms relaxed, at 0 K", "program": "dft", "known_error": "In our tests of r²SCAN on nine mostly stiff crystals without moments, the gap's dE/d ln V was on average 1.0 eV from the measured one and its dE/dP 7 meV per GPa, though a soft crystal's error per GPa can be many times that."}, "notes": ["The remaining notes are on the crystal's structure and ground state.", "A real form can lie above another if it is made at high pressure or temperature. DFT can also misrank two forms, as r²SCAN puts rutile above anatase, and hcp Co above bcc."], "caution": "The crystal's structure or ground state is in some doubt; see the notes after the results.", "values": {"gap_slope_with_pressure_meV_per_GPa": -25.8, "gap_slope_with_log_volume_eV": 1.85, "least_direct_gap_slope_with_log_volume_eV": 1.85, "hydrostatic_bulk_modulus_GPa": 71.9}, "structure": {"origin_choice": 2, "cell": {"a": 10.974}, "sites": [["Y", "16c", 0, 0, 0], ["Zn", "8b", 0.375, 0.375, 0.375], ["S", "32e", 0.2489, 0.2489, 0.2489]], "relaxed_in": "r²SCAN", "starting_structure": "a calculated one from the Materials Project"}, "ground_state": {"method": "r²SCAN", "program": "dft", "energy_above_hull_meV_per_atom": 59, "band_gap_eV": 1.09, "magnetic_order": "none"}, "notes_on_the_results": {"notes": ["With 2% less and more volume (steps of 0.02 in ln V), and the shape and atoms relaxed, the pressure changes by +1.50 and −1.37 GPa, which is a bulk modulus of 71.9 GPa.", "The r²SCAN gap changes by −39 meV when squeezed and by +35 meV when stretched, so dE/d ln V is 1.85 eV and dE/dP is −25.8 meV per GPa.", "The gap stays direct, so the least direct gap has nearly the same slope.", "The remaining notes are on the crystal's structure and ground state.", "Another structure of this formula, one from the Materials Project in space group Pnma, lies 42 meV per atom below the crystal.", "At its size, the gap in r²SCAN is typically 20 to 40% too narrow, by our tests, and can be under half the real one."]}, "run_times": {"this_property": ["r²SCAN relaxation in a fixed cell, 3 runs (14 atoms, 5×5×5 k-mesh): from 5 s (1 step) to 8 s (2 steps) on 16 vCPUs (AMD EPYC), summing to 21 s.", "r²SCAN single point with band energies, 3 runs (14 atoms, 3×3×3 k-mesh, bands at 8 k-points): 9 s each on 4 vCPUs (AMD EPYC), summing to 27 s.", "Together these used 7.4 vCPU-minutes."]}}